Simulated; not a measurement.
{"material": "amorphous SiO₂/largely crystalline HfO₂ with an oxide layer of 50% La and 50% Ta", "family": "dipole layers between amorphous silica and largely crystalline hafnia", "design": {"dopant": "La", "codopant": "Ta", "share": 50}, "added_cations_1e14_per_cm2": {"La": 3.63, "Ta": 3.63}, "method": "Learned potentials made this structure. NEP89 quenched the two films, and PET-MAD relaxed them, and then, with every mass set to 25 u, melted the middle of the stack at 5000 K, held it at 3200 K for 4.5 ps, cooled it to 1400 K in 9 ps and then to 100 K, and relaxed it. r²SCAN at 500 eV (PAW, Γ point, dipole correction) then relaxed it for up to 12 steps, towards 0.12 eV/Å. Atoms tagged 0 stayed where the potentials put them, and those tagged 2 moved as one body. The undoped stacks' and crystalline oxides' values were calculated beforehand in the DFT code, with the same PAW files. A threshold shift is the vacuum step of a blank, which is the same stack with a layer of HfO₂, less this stack's.", "check_against_measurements": "This method missed its check: for six elements, differences between mean shifts were 0.32 V off, where 0.25 was allowed and predicting no change gives 0.44. That supports a large change's direction, and not its size. The other quantities are unchecked.", "limits": "There is no silicon channel, gate metal or fixed charge, and the layer was put at the interface by hand. The potentials have no explicit long-range electrostatics. PET-MAD's energies favour large dipoles more than r²SCAN's do, so it probably exaggerates differences between layers. The slab's free faces can set its gap. The melt's height is fixed by an assumed volume for each oxide, which the added thickness mostly repeats.", "note": "This is one small glass. Its step scatters from glass to glass by 0.6 to 1.2 V, depending on the layer, so only the mean of many is a prediction. A state's shares are as the DFT code divides it among the atoms, and another division would give other shares.", "zero_of_the_shifts": "The blank only adds HfO₂ to HfO₂, which should shift nothing, yet its vacuum step lies 0.26 ± 0.05 V from that of the stack with no layer, for an unknown cause. So the zero of these shifts is unsure by about that much, and those from the blank were mostly more negative than the measured ones.", "threshold_shift_of_all_cells_V": {"mean": -0.384, "standard_error": 0.066, "cells": 128, "mean_from_the_stack_with_no_layer": -0.119}, "r2SCAN": {"vacuum_step_hafnia_less_silica_eV": -2.007, "slab_gap_eV": 3.636, "highest_filled_state_shares": {"O": 0.95, "Si": 0.03, "Hf": 0.0, "Ta": 0.0, "La": 0.02}, "lowest_empty_state_shares": {"O": 0.37, "Si": 0.01, "Hf": 0.25, "Ta": 0.38, "La": 0.0}, "threshold_shift_V": 0.916, "largest_force_left_eV_per_angstrom": 0.066, "dopants": {"La": {"effective_coordination_number": 5.84, "oxygen_bond_angstrom": 2.456, "share_of_its_oxygens_on_Si": 0.56, "share_of_its_oxygens_on_Hf": 0.38}, "Ta": {"effective_coordination_number": 4.65, "oxygen_bond_angstrom": 1.904, "share_of_its_oxygens_on_Si": 0.15, "share_of_its_oxygens_on_Hf": 0.8}}, "Si_O_Si_bridges": 39, "oxygens_on_one_Si": 18, "O_O_bonds": 0}, "structure_from_the_learned_potentials": {"cell_angstrom": [10.5, 10.5, 30.0], "elements": "O O O Si O O Si Si O O O O O O Si O O Si Si O O O Si O O Si Si Si Si O O O Si Si O O O O O O O O O Si O Si O O O O O O Si Si Si O Si O Si O Si O O Si O Si Si O O O O O O O Hf Hf O O O Hf O O O Hf O Hf Hf O O O O Hf O Hf O O Hf O Hf O Hf O O Hf O Hf O O O O O O Hf O O O O Hf Hf Hf O O O O O Hf O Hf O O O Hf Hf Hf O O Hf O Hf O O O O O O O Ta O La O O O Ta O La O O O O La O O Ta O O La Ta O", "tags": "010101000100110001111001111100000010100001110011001100111000000011110011212111122111122221111111211112222122122221112211222111121211211221221121111111111111111111111111", "positions_angstrom": [[1.491, 1.993, 9.018], [1.802, 4.386, 10.198], [9.067, 2.102, 5.512], [7.461, 6.244, 13.455], [9.126, 8.83, 7.67], [2.991, 5.579, 12.217], [10.117, 4.784, 8.394], [3.852, 3.66, 6.681], [1.049, 8.034, 7.737], [6.292, 5.28, 12.908], [8.272, 7.332, 5.67], [5.706, 0.946, 8.239], [7.733, 2.24, 9.789], [0.303, 10.147, 9.126], [5.2, 6.271, 7.296], [8.322, 10.027, 5.475], [3.523, 3.583, 8.242], [0.877, 0.859, 9.998], [1.895, 5.778, 10.997], [0.506, 6.241, 11.704], [6.823, 1.419, 12.204], [2.605, 4.09, 5.769], [10.39, 8.672, 8.673], [2.984, 9.289, 13.004], [8.479, 6.796, 12.239], [9.054, 2.885, 10.553], [6.167, 0.068, 11.615], [2.357, 9.887, 17.568], [1.323, 4.971, 6.144], [8.034, 4.657, 5.866], [4.728, 7.453, 6.29], [4.507, 6.543, 8.743], [7.152, 0.854, 8.99], [3.943, 8.838, 6.586], [2.288, 6.949, 9.936], [4.949, 4.838, 6.592], [9.684, 4.288, 9.903], [9.481, 3.463, 7.69], [6.614, 1.457, 5.794], [8.233, 0.871, 7.772], [0.058, 4.29, 5.404], [6.909, 10.254, 10.154], [5.48, 2.12, 14.608], [3.577, 7.754, 9.353], [1.112, 4.947, 7.772], [1.286, 8.006, 6.124], [10.125, 1.612, 10.762], [3.739, 2.802, 10.706], [4.82, 10.1, 6.159], [6.773, 6.34, 7.557], [1.925, 8.443, 18.324], [9.881, 7.781, 9.945], [9.26, 3.594, 6.073], [5.319, 1.043, 6.649], [2.675, 3.141, 9.56], [7.016, 7.477, 14.477], [3.29, 9.877, 11.543], [9.29, 6.03, 7.755], [9.034, 8.709, 6.046], [0.013, 8.662, 5.396], [8.076, 6.075, 6.673], [2.578, 8.879, 5.736], [1.52, 6.485, 5.647], [8.101, 0.973, 6.149], [6.505, 9.419, 12.677], [1.385, 1.897, 14.344], [9.849, 7.411, 11.558], [0.755, 3.221, 13.648], [3.565, 8.89, 8.165], [4.25, 2.17, 6.253], [3.949, 8.677, 10.628], [4.568, 0.396, 11.614], [6.888, 5.361, 23.898], [0.373, 1.748, 21.676], [4.176, 5.598, 23.997], [8.28, 8.861, 20.007], [9.343, 9.038, 14.907], [1.59, 10.303, 20.434], [8.025, 3.837, 18.73], [4.293, 1.695, 24.037], [8.2, 0.246, 24.039], [1.707, 5.684, 17.671], [7.68, 3.895, 21.01], [8.737, 5.4, 20.21], [7.553, 8.989, 18.148], [6.958, 7.288, 23.211], [1.394, 3.554, 22.428], [5.255, 7.311, 24.43], [10.474, 3.478, 24.017], [1.329, 6.261, 14.616], [3.121, 3.208, 17.769], [1.043, 3.809, 17.399], [9.963, 3.941, 16.138], [9.345, 3.616, 13.946], [8.194, 1.436, 21.674], [2.139, 7.158, 20.853], [9.551, 9.068, 23.832], [7.393, 6.884, 19.796], [3.923, 3.943, 19.447], [8.434, 5.317, 14.486], [7.312, 2.124, 19.796], [8.017, 8.046, 24.604], [8.303, 6.171, 22.066], [9.166, 5.098, 23.591], [5.683, 1.944, 22.604], [3.125, 8.704, 20.14], [2.707, 2.104, 22.955], [4.886, 5.385, 22.182], [9.284, 0.18, 19.568], [2.322, 5.01, 23.434], [2.971, 10.487, 24.196], [8.475, 9.002, 22.122], [6.378, 3.866, 22.449], [1.102, 0.378, 17.924], [4.724, 5.595, 18.767], [2.433, 3.829, 20.708], [10.25, 6.758, 24.077], [4.166, 8.925, 23.667], [7.943, 8.364, 16.071], [5.924, 7.049, 18.339], [4.624, 3.645, 24.512], [5.484, 0.006, 24.157], [8.011, 3.285, 23.496], [7.114, 10.251, 15.52], [4.96, 0.978, 16.706], [5.69, 10.156, 18.213], [0.296, 2.78, 18.948], [9.378, 1.79, 23.374], [6.816, 3.527, 16.397], [0.198, 0.34, 23.984], [6.645, 0.026, 20.194], [8.281, 4.702, 16.943], [6.82, 0.105, 22.531], [3.732, 2.409, 15.81], [9.975, 7.661, 16.903], [2.869, 7.338, 23.893], [1.68, 0.208, 22.464], [5.008, 8.421, 19.504], [1.286, 6.815, 22.685], [5.791, 8.759, 22.264], [7.094, 1.284, 17.906], [10.471, 5.066, 21.853], [0.828, 8.784, 22.8], [3.388, 9.589, 21.9], [5.49, 8.534, 16.902], [10.24, 8.762, 12.348], [0.394, 1.013, 19.569], [3.59, 10.274, 18.575], [8.734, 10.496, 13.265], [7.414, 6.485, 17.026], [9.889, 5.386, 18.495], [1.607, 2.377, 15.959], [0.474, 7.042, 18.257], [2.975, 1.678, 14.071], [5.271, 3.177, 12.359], [5.46, 2.814, 20.012], [8.738, 3.341, 12.086], [2.003, 0.194, 10.967], [8.366, 2.044, 14.73], [4.923, 9.251, 14.553], [3.933, 7.21, 14.647], [0.469, 0.618, 14.094], [6.808, 1.686, 15.901], [3.691, 4.257, 15.015], [9.921, 7.662, 19.797], [1.093, 8.716, 14.4], [2.989, 5.764, 14.131], [2.639, 9.724, 16.026]]}, "structure_after_r2SCAN": {"cell_angstrom": [10.5, 10.5, 30.0], "elements": "O O O Si O O Si Si O O O O O O Si O O Si Si O O O Si O O Si Si Si Si O O O Si Si O O O O O O O O O Si O Si O O O O O O Si Si Si O Si O Si O Si O O Si O Si Si O O O O O O O Hf Hf O O O Hf O O O Hf O Hf Hf O O O O Hf O Hf O O Hf O Hf O Hf O O Hf O Hf O O O O O O Hf O O O O Hf Hf Hf O O O O O Hf O Hf O O O Hf Hf Hf O O Hf O Hf O O O O O O O Ta O La O O O Ta O La O O O O La O O Ta O O La Ta O", "tags": "010101000100110001111001111100000010100001110011001100111000000011110011212111122111122221111111211112222122122221112211222111121211211221221121111111111111111111111111", "positions_angstrom": [[1.491, 1.993, 9.018], [1.846, 4.357, 10.193], [9.067, 2.102, 5.512], [7.577, 6.184, 13.362], [9.126, 8.83, 7.67], [3.158, 5.614, 12.092], [10.117, 4.784, 8.394], [3.852, 3.66, 6.681], [1.049, 8.034, 7.737], [6.367, 5.255, 12.856], [8.272, 7.332, 5.67], [5.706, 0.946, 8.239], [7.717, 2.252, 9.782], [0.306, 10.127, 9.173], [5.2, 6.271, 7.296], [8.322, 10.027, 5.475], [3.523, 3.583, 8.242], [0.913, 0.851, 9.999], [1.978, 5.756, 10.957], [0.584, 6.165, 11.684], [6.999, 1.288, 12.153], [2.605, 4.09, 5.769], [10.39, 8.672, 8.673], [3.105, 9.29, 12.943], [8.561, 6.728, 12.134], [9.07, 2.87, 10.526], [6.3, -0.035, 11.556], [2.645, 9.868, 17.374], [1.323, 4.971, 6.144], [8.034, 4.657, 5.866], [4.728, 7.453, 6.29], [4.507, 6.543, 8.743], [7.152, 0.854, 8.99], [3.943, 8.838, 6.586], [2.288, 6.96, 9.908], [4.949, 4.838, 6.592], [9.71, 4.273, 9.9], [9.481, 3.463, 7.69], [6.614, 1.457, 5.794], [8.233, 0.871, 7.772], [0.058, 4.29, 5.404], [6.994, 10.185, 10.079], [5.712, 2.071, 14.445], [3.587, 7.753, 9.339], [1.112, 4.947, 7.772], [1.286, 8.006, 6.124], [10.132, 1.584, 10.758], [3.787, 2.749, 10.67], [4.82, 10.1, 6.159], [6.773, 6.34, 7.557], [2.239, 8.4, 18.08], [9.916, 7.718, 9.905], [9.26, 3.594, 6.073], [5.319, 1.043, 6.649], [2.702, 3.111, 9.554], [7.185, 7.432, 14.373], [3.387, 9.897, 11.491], [9.29, 6.03, 7.755], [9.034, 8.709, 6.046], [0.013, 8.662, 5.396], [8.076, 6.075, 6.673], [2.578, 8.879, 5.736], [1.52, 6.485, 5.647], [8.101, 0.973, 6.149], [6.644, 9.285, 12.56], [1.62, 1.831, 14.128], [9.941, 7.339, 11.503], [0.952, 3.121, 13.391], [3.565, 8.89, 8.165], [4.25, 2.17, 6.253], [4.001, 8.67, 10.596], [4.714, 0.364, 11.554], [7.199, 5.303, 23.65], [0.681, 1.694, 21.433], [4.487, 5.54, 23.75], [8.593, 8.79, 19.774], [9.567, 9.023, 14.787], [1.87, 10.235, 20.203], [8.309, 3.822, 18.504], [4.604, 1.638, 23.789], [8.511, 0.189, 23.792], [2.038, 5.616, 17.468], [8.005, 3.838, 20.784], [9.032, 5.35, 19.957], [7.826, 8.968, 17.948], [7.269, 7.231, 22.963], [1.705, 3.496, 22.18], [5.566, 7.253, 24.182], [10.785, 3.421, 23.769], [1.578, 6.118, 14.5], [3.372, 3.128, 17.558], [1.299, 3.77, 17.181], [10.223, 3.92, 15.919], [9.587, 3.599, 13.814], [8.519, 1.381, 21.439], [2.42, 7.09, 20.59], [9.862, 9.011, 23.585], [7.676, 6.841, 19.582], [4.219, 3.872, 19.194], [8.59, 5.269, 14.371], [7.63, 2.088, 19.557], [8.328, 7.989, 24.356], [8.614, 6.114, 21.818], [9.477, 5.04, 23.343], [5.994, 1.887, 22.356], [3.41, 8.653, 19.91], [3.018, 2.047, 22.707], [5.197, 5.328, 21.935], [9.561, 0.126, 19.333], [2.633, 4.953, 23.186], [3.282, 10.43, 23.949], [8.786, 8.944, 21.874], [6.689, 3.809, 22.201], [1.381, 0.343, 17.708], [5.014, 5.526, 18.525], [2.739, 3.769, 20.463], [10.56, 6.7, 23.829], [4.477, 8.867, 23.419], [8.152, 8.351, 15.896], [6.189, 7.007, 18.145], [4.934, 3.588, 24.264], [5.795, -0.052, 23.909], [8.322, 3.228, 23.248], [7.341, 10.225, 15.316], [5.228, 0.955, 16.557], [5.972, 10.131, 18.038], [0.556, 2.726, 18.72], [9.688, 1.732, 23.126], [7.068, 3.504, 16.219], [0.509, 0.283, 23.736], [6.928, -0.001, 19.99], [8.536, 4.691, 16.704], [7.131, 0.048, 22.283], [3.962, 2.343, 15.619], [10.333, 7.584, 16.683], [3.18, 7.281, 23.645], [1.991, 0.151, 22.216], [5.295, 8.375, 19.316], [1.597, 6.758, 22.438], [6.102, 8.702, 22.016], [7.396, 1.243, 17.694], [10.786, 5.011, 21.611], [1.139, 8.727, 22.552], [3.696, 9.538, 21.658], [5.759, 8.509, 16.736], [10.389, 8.675, 12.281], [0.667, 0.965, 19.349], [3.868, 10.244, 18.398], [8.955, 10.475, 13.122], [7.709, 6.476, 16.869], [10.201, 5.326, 18.255], [1.834, 2.345, 15.732], [0.81, 6.972, 18.048], [3.216, 1.645, 13.856], [5.459, 3.104, 12.212], [5.773, 2.771, 19.767], [8.743, 3.341, 12.044], [2.09, 0.216, 10.933], [8.642, 2.01, 14.587], [5.107, 9.24, 14.429], [4.11, 7.199, 14.569], [0.715, 0.535, 13.928], [7.06, 1.665, 15.72], [3.978, 4.193, 14.852], [10.219, 7.602, 19.57], [1.286, 8.61, 14.32], [3.258, 5.716, 14.006], [2.929, 9.749, 15.83]]}, "run_times": ["melt and quench of 2 cells with the learned potential PET-MAD, 64 runs (168 atoms): 2,310 to 6,753 s each on 4 vCPUs (AMD EPYC, Intel Xeon).", "r²SCAN relaxation, 128 runs (168 atoms): 128 to 709 s each on 16 vCPUs (AMD EPYC, Intel Xeon).", "HSE06 single point, 4 runs (168 atoms): 451 to 754 s each on 16 vCPUs (AMD EPYC)."]}